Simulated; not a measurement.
{"formula": "SiP", "space_group": "Cmc2_1", "property": "point defect", "of": {"defect": "Se on P's site", "site": ["P", "4a", 0, 0.0004, 0.6401]}, "method": {"name": "HSE06 supercell at one k-point, with the atoms held where r²SCAN+rVV10 left them after a search in PBEsol, and corrected for its size", "program": "VASP 6.6.1, with our DFT code for the band gap and the permittivities, and pydefect 0.10.1 for the correction"}, "notes": ["Only the nearest neighbours are listed, so longer bonds may be left out.", "The remaining notes are on the crystal's structure and ground state.", "The gap in r²SCAN+rVV10 is typically 20 to 30% too narrow, by our tests."], "caution": "Some of these results are doubtful; see the notes after them.", "values": {"host_band_gap_eV": 1.87, "stable_charges": [1, 0, -1], "transition_levels": [{"charges": "+1/0", "above_valence_band_eV": null, "below_conduction_band_eV": null}, {"charges": "0/-1", "above_valence_band_eV": null, "below_conduction_band_eV": null}]}, "structure": {"cell": {"a": 3.518, "b": 20.508, "c": 13.829}, "sites": [["Si", "4a", 0, 0.0599, 0], ["Si", "4a", 0, 0.1707, 0.0416], ["Si", "4a", 0, 0.202, 0.6129], ["Si", "4a", 0, 0.205, 0.4438], ["Si", "4a", 0, 0.4326, 0.9288], ["Si", "4a", 0, 0.4356, 0.0981], ["P", "4a", 0, 0.0004, 0.6401], ["P", "4a", 0, 0.1138, 0.3521], ["P", "4a", 0, 0.2311, 0.9018], ["P", "4a", 0, 0.3106, 0.6423], ["P", "4a", 0, 0.3444, 0.1897], ["P", "4a", 0, 0.4589, 0.3993]], "relaxed_in": "r²SCAN+rVV10", "starting_structure": "a measured one from the Crystallography Open Database"}, "ground_state": {"method": "r²SCAN+rVV10", "program": "our DFT code", "energy_above_hull_meV_per_atom": 0, "magnetic_order": "none"}, "notes_on_the_results": {"notes": ["Charges from +1 to −1 were calculated, in a supercell of 72 atoms whose images lie 10.6 Å apart. There, at one mean-value k-point, away from Γ, VASP relaxed eleven defect structures with PBEsol, and then, with r²SCAN+rVV10, the best at each charge that the defect held. A relaxation stops, often at its first step in the second functional, once it is predicted to gain under 4 meV more in the first or 8 meV in the second, and that gain is counted. One that runs out of steps may have up to 50 meV left. The size correction (after Kumagai and Oba) uses a static permittivity of 6.8 to 10.8 by axis. Of three sites it is on the one that is lowest at a charge of +1, by 0.09 and 0.11 eV in PBEsol. Its other charges were started only there, and on another site its levels may differ. Of the six sites that P has, only three were calculated.", "VASP then ran HSE06 on three of the defect's structures and on the perfect cell, with the atoms held. Those are the states that were stable in r²SCAN or might become so, and the hybrid hasn't tested any other charge. The valence-band top is the perfect cell's highest level, moved by r²SCAN's step from its k-point to the true top, and the gap of 1.9 eV is HSE06's by our DFT code.", "A carrier is widely spread in the hybrid. In so small a cell its exchange with itself and the size correction then make its level too deep, so that isn't settled.", "As the Fermi level rises through the gap, the defect's charge goes from +1 to 0, then −1. (+1/0) isn't settled, and came out 1.62 eV above the valence-band top and 0.26 eV below the conduction-band bottom. (0/−1) isn't settled, and came out 1.66 eV above the valence-band top and 0.21 eV below the conduction-band bottom.", "Counting from the valence-band top, the study from r²SCAN+rVV10's energies, in the same gap, has (+1/−1) at 1.59 eV.", "At a charge of +1, it has 3 Si at 2.39 to 2.43 Å, where P had 3 Si at 2.27 to 2.30 Å. At a charge of 0, with one unpaired electron and 31% of the atoms' spin on two Si and one Se, it has 3 Si at 2.41 Å, where P had 3 Si at 2.27 to 2.30 Å. At a charge of −1, it has 2 Si at 2.29 to 2.40 Å, where P had 3 Si at 2.27 to 2.30 Å (of which 1 Si is now 3.19 Å away), and lies 0.9 Å off the site.", "At a charge of 0 a carrier has a wide orbital, which in so small a cell gains up to 0.09 eV too much by exchange with itself, so it may be bound that much less."], "on_the_method": {"known_error": "Twenty donors' levels were 0.13 eV from measured ones on average, but the eight deeper than 0.1 eV were 0.3 off and the worst 1.2."}}, "run_times": {"this_property": ["Our DFT code, r²SCAN single point (24 atoms, 20 k-points): 20 s on 4 vCPUs (AMD EPYC).", "Our DFT code, r²SCAN single point (24 atoms, 135 k-points): 18 s on 16 vCPUs (AMD EPYC).", "Our DFT code, r²SCAN single point with band energies, 3 runs (24 atoms, 20 k-points): from 9 s (bands at 15 k-points) to 26 s (bands at 67 k-points) on 16 vCPUs (AMD EPYC), summing to 50 s.", "Our DFT code, HSE06 single point with band energies (24 atoms, 40 k-points, bands at 5 k-points): 3.5 min on 32 vCPUs (AMD EPYC).", "Our DFT code, r²SCAN single point with band energies (24 atoms, 81 k-points, bands at 4 k-points): 11 s on 16 vCPUs (AMD EPYC).", "Our DFT code, r²SCAN DFPT Γ-point phonons, permittivity and Born charges with their ground state (24 atoms, 40 k-points, further k-points of its own for the field's response): 2.0 min on 16 vCPUs (AMD EPYC).", "pydefect, finite-size charge corrections, 12 runs: 2 s each on 4 vCPUs (AMD EPYC), summing to 24 s.", "Its runs, timed or not, include those on the perfect crystal, and the semilocal search for the defect's structures."]}}